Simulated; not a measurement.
{"formula": "ScPd5Al2", "space_group": "I4/mmm", "property": "Bader charges", "method": {"name": "r²SCAN, with Bader's analysis of the density", "program": "our DFT code", "known_error": "In our tests on over 100 crystals, our DFT code's and VASP's mean charges of an element differed by 0.01 e in the median, and by about 0.3 e at most, in perchlorates, where our DFT code's match a calculation with all the electrons."}, "notes": ["Sites are numbered by element in the order of the structure's list, and are given only where an element's atoms differ by 0.05 e or more.", "A Bader charge is not an oxidation state: in a salt it's usually smaller, and in an alloy it also counts how the atoms share the space.", "Our own script averages the atoms' charges, and gives any maximum of the density on a bond between two like atoms of a non-metal or metalloid to those atoms.", "Electrons between the atoms, as in an electride, count as an atom's unless the density has a maximum there."], "values": {"mean_charges_e": {"Sc": 1.67, "Pd": -1.11, "Al": 1.95}, "charges_of_unlike_sites_e": {"Pd1": -0.59, "Pd2": -1.25}, "mean_basin_volumes_Å3": {"Sc": 10.3, "Pd": 19.5, "Al": 5.7}}, "structure": {"cell": {"a": 4.045, "c": 14.6}, "sites": [["Sc", "2a", 0, 0, 0], ["Pd", "2b", 0, 0, 0.5], ["Pd", "8g", 0, 0.5, 0.14], ["Al", "4e", 0, 0, 0.2532]], "relaxed_in": "r²SCAN", "starting_structure": "a calculated one, made by putting other elements into a structure from the Materials Project or the Crystallography Open Database and relaxing it with the learned potential PET-OMat"}, "ground_state": {"method": "r²SCAN", "program": "our DFT code", "energy_above_hull_meV_per_atom": 0, "magnetic_order": "none"}, "run_times": {"this_property": ["Our DFT code, r²SCAN single point with Bader charges (8 atoms, 800 k-points): 21 s on 4 vCPUs (AMD EPYC)."]}}